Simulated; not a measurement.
{"formula": "Na2CeMgS4", "space_group": "P2/m", "property": "effective masses", "method": {"name": "r²SCAN without spin–orbit coupling or phonons, as the bare bands' conductivity masses, averaged over each edge's carriers at 300 K", "program": "The DFT code and BoltzTraP2 26.3.1"}, "notes": ["A carrier's mass is the harmonic mean over directions.", "The distance to the next band is the least at one k-point, among the states within 0.1 eV of the edge.", "Values are capped at 50 mₑ. A heavier mass is only rough, and the interpolation's noise can make it far too light.", "Coordinates of k are in the reciprocal axes of the conventional cell.", "The remaining notes are on the crystal's structure and ground state.", "r²SCAN leaves the 4f electron of trivalent Ce at the Fermi level, which can make an insulator a metal. A partly filled 4f shell has several states in r²SCAN, and a calculation can end in one that is up to 0.1 eV per atom above the lowest.", "The gap in r²SCAN is typically 20 to 30% too narrow, by our tests."], "caution": "Some of these results are doubtful; see the notes after them.", "structure": {"cell": {"a": 6.656, "b": 3.979, "c": 6.967, "beta": 108.8}, "sites": [["Na", "1a", 0, 0, 0], ["Na", "1e", 0.5, 0.5, 0], ["Ce", "1f", 0, 0.5, 0.5], ["Mg", "1g", 0.5, 0, 0.5], ["S", "2m", 0.2481, 0, 0.7288], ["S", "2n", 0.2648, 0.5, 0.2809]], "relaxed_in": "r²SCAN", "starting_structure": "a calculated one from the Alexandria database"}, "values": {"electron_mass_mₑ": 31, "electron_masses_by_direction_mₑ": {"along b": 11, "at 3° from [101]": "over 50", "along [10−1]": "over 50"}, "electron_density_of_states_mass_mₑ": 39, "effective_density_of_conduction_states_at_300_K_per_cm3": 6e+21, "conduction_bottom_at": "zone-boundary point k = (0.5, 0, −0.5)", "distance_to_the_next_conduction_band_eV": 0.0, "hole_mass_mₑ": 2.4, "hole_masses_by_direction_mₑ": {"at 4° from the normal to the bc plane": 1.4, "at 4° from c": 2.7, "along b": 6.2}, "hole_density_of_states_mass_mₑ": 7.3, "effective_density_of_valence_states_at_300_K_per_cm3": 5e+20, "valence_top_at": "zone-boundary point k = (0, 0.5, 0)", "distance_to_the_next_valence_band_eV": 0.01}, "ground_state": {"method": "r²SCAN", "program": "dft", "energy_above_hull_meV_per_atom": 25, "magnetic_order": "none"}, "notes_on_the_results": {"notes": ["The conduction band comes within 0.02 eV of its bottom at the zone-boundary point k = (0, 0.5, 0) too.", "Electrons, whose edge lies at the zone-boundary point k = (0.5, 0, −0.5): 10.8 mₑ along b, 380 at 3° from [101] and 1400 along [10−1], with a harmonic mean of 31.3. Their band comes within 0.02 eV of that edge at the zone-boundary point k = (0, 0.5, 0), where the gap counts as direct. Their density-of-states mass, with all bands and valleys, is 38.7 mₑ. At the edge's own wavevector, the next band lies 0.14 eV higher. Among the states within 0.1 eV of the edge, that vertical distance falls to zero.", "HSE06 puts the conduction bottom at zone-boundary point k = (0.5, 0.5, 0), so the electrons' masses may differ from these.", "The conduction band may be cerium's 4f, which r²SCAN misplaces.", "The remaining notes are on the crystal's structure and ground state.", "Its Ce comes out tetravalent, with no moment, which is doubtful in a compound without N, O, F or Cl: in our tests Ce was trivalent in all 30 such compounds that had a gap and a measured structure, though most of their formulas ask for that. So the real crystal, if it exists, may have moments on Ce, and then a narrower gap or none, whatever the method's usual error."], "on_the_method": {"known_error": "We have no test on bands as narrow as its electrons', whose masses depend strongly on the functional, and whose real carriers often hop as small polarons."}}, "run_times": {"this_property": ["r²SCAN single point with band energies (8 atoms, 54 k-points, bands at 98 k-points): 16 s on 4 vCPUs (Intel Xeon).", "r²SCAN single point with band energies, 4 runs (8 atoms, 54 k-points): from 5 s (bands at 306 k-points) to 9 s (bands at 320 k-points) on 16 vCPUs, summing to 27 s.", "BoltzTraP2, band interpolation and Boltzmann transport (8 atoms, 12 bands, 625 irreducible k-points): 12 s on 4 vCPUs (AMD EPYC).", "Together these used 9.1 vCPU-minutes."]}}